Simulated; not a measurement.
{"formula": "Lu5Ir3", "space_group": "P6_3/mcm", "property": "relaxed structure and formation energy", "method": {"name": "r²SCAN", "program": "our DFT code", "known_error": "On alloys and other crystals with few anions or none in our tests, it missed measured formation enthalpies by 0.05 eV per atom and volumes by 1.5% on average. Its competing phases and elements may have used any of our builds. Put on one zero, their energies agreed within 0.13 meV per atom in nine of ten, but about one magnetic run in fifty ended in another state."}, "notes": ["A learned potential took the relaxation's first steps, and DFT finished it. No distortion of lower symmetry was looked for, except any that an order of spins or orbitals brings, so the crystal may be unstable against one.", "The values with spin–orbit coupling rest on a further run, with no atom moved. All the others leave it out. In our tests on six compounds, our DFT code and VASP differed by 0.01 eV per atom on average in the coupling's effect on the formation energy.", "The hull is built from a list of measured and predicted phases of these elements, in the same method. Most of those were relaxed by a learned potential and then loosely by DFT, which in a few left the potential's cell as it was.", "In our tests the cohesive energies of 22 transition metals missed by 0.4 eV per atom on average, and a compound carries its elements' errors in proportion.", "The states at the Fermi level are averaged over about 0.1 eV.", "A label such as Lu1 counts that element's sites, in the structure's order.", "The formation energy is relative to hcp Lu (ferromagnetic in r²SCAN, unlike the real metal; the moments lower that metal by about 25 meV per Lu atom) and fcc Ir.", "A real form can lie above another if it is made at high pressure or temperature. DFT can also misrank two forms, as r²SCAN puts rutile above anatase, and hcp Co above bcc."], "values": {"formation_energy_eV_per_atom": -0.888, "energy_above_hull_meV_per_atom": 39, "cohesive_energy_eV_per_atom": 6.27, "band_gap_eV": 0.0, "states_at_fermi_level_per_eV_per_atom": 0.45, "unenhanced_sommerfeld_coefficient_mJ_per_K2_per_mol_of_atoms": 1.06, "density_g_per_cm3": 13.97, "volume_Å3_per_atom": 21.57, "magnetic_order": "none", "formation_energy_with_spin_orbit_eV_per_atom": -0.876, "band_gap_with_spin_orbit_eV": 0.0, "states_at_fermi_level_with_spin_orbit_per_eV_per_atom": 0.46, "dimensions_of_bonding": 3, "is_polar": false, "nearest_neighbours_Å": {"Lu–Ir": 2.79}, "neighbours": {"Lu1": "6 Ir at 2.94 Å and 8 Lu (2 at 3.00 and 6 at 3.39 Å)", "Lu2": "5 Ir (2 at 2.79, 1 at 2.84 and 2 at 3.17 Å) and 4 Lu at 3.39 Å", "Ir": "9 Lu at 2.79 to 3.17 Å"}, "shortest_distances_of_other_pairs_Å": {"Ir–Ir": 3.51}, "lowest_mixture_of_other_formulas": [{"formula": "Lu3Ir2", "space_group": "R-3", "share_of_atoms": 0.625, "formation_energy_eV_per_atom": -0.909, "structure_is_by_analogy": true}, {"formula": "Lu2Ir", "space_group": "Pnma", "share_of_atoms": 0.375, "formation_energy_eV_per_atom": -0.831, "structure_is_from": "OQMD"}], "energy_above_that_mixture_meV_per_atom": -9}, "structure": {"cell": {"a": 8.149, "c": 6.002}, "sites": [["Lu", "4d", "1/3", "2/3", 0], ["Lu", "6g", 0.2633, 0, 0.25], ["Ir", "6g", 0.6123, 0, 0.25]], "relaxed_in": "r²SCAN", "before_relaxation": {"source": "a calculated one from the Materials Project", "space_group": "P6_3/mcm", "cell": {"a": 8.166, "c": 6.083}, "sites": [["Lu", "4d", "1/3", "2/3", 0], ["Lu", "6g", 0.2583, 0, 0.25], ["Ir", "6g", 0.6092, 0, 0.25]]}}, "notes_on_the_results": {"notes": ["The crystal lies 39 meV per atom above another structure of this formula, one built by analogy with a form of Tm₅Ir₃, in space group P4/ncc. That structure has a formation energy of −0.928 eV per atom and 21.8 Å³ per atom, and is listed with 32 atoms in its primitive cell. On its own mesh of k-points, that structure's gap is zero in r²SCAN.", "The relaxed crystal is itself among the listed phases, one from the Materials Project, and the Materials Project or the COD lists a sample in its space group.", "No lower state came from starting with parallel or opposed spins. The first, coarse run had moments, which died in the relaxation."]}, "run_times": {"relaxation_and_ground_state": ["Our DFT code, r²SCAN single point, 8 runs (16 atoms): from 21 s (150 k-points, light settings) to 65 s (150 k-points, spin-polarised, light settings) on 4 vCPUs, summing to 6.0 min.", "Our DFT code, r²SCAN single point, 3 runs (spin-polarised, light settings): from 17 s (16 atoms, 150 k-points) to 52 s (32 atoms, 75 k-points) on 16 vCPUs (AMD EPYC), summing to 1.9 min.", "Our DFT code, r²SCAN relaxation (16 atoms, 150 k-points, spin-polarised, 7 steps): 64 s on 16 vCPUs (AMD EPYC).", "Our DFT code, r²SCAN single point with band energies (16 atoms, 175 k-points, bands at 78 k-points): 20 s on 16 vCPUs (AMD EPYC).", "Our DFT code, r²SCAN single point with density of states (16 atoms, 80 k-points, 640-point k-mesh for the density of states): 15 s on 16 vCPUs (AMD EPYC).", "Our DFT code, r²SCAN+SOC single point with density of states (16 atoms, 80 k-points, 640-point k-mesh for the density of states): 55 s on 16 vCPUs (AMD EPYC).", "Together these used 95 vCPU-minutes."]}}